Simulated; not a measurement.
{"formula": "Li2ScBr5", "space_group": "Cm", "property": "effective masses", "method": {"name": "r²SCAN+rVV10 without spin–orbit coupling or phonons, as the bare bands' conductivity masses, averaged over each edge's carriers at 300 K", "program": "The DFT code and BoltzTraP2 26.3.1"}, "notes": ["A carrier's mass is the harmonic mean over directions.", "The distance to the next band is the least at one k-point, among the states within 0.1 eV of the edge.", "Coordinates of k are in the reciprocal axes of the conventional cell.", "The remaining notes are on the crystal's structure and ground state.", "The gap of a halide in r²SCAN+rVV10 is typically 25 to 35% too narrow, by our tests."], "caution": "Some of these results are doubtful; see the notes after them.", "values": {"electron_mass_mₑ": 5.8, "electron_masses_by_direction_mₑ": {"at 11° from [10−1]": 3.5, "at 20° from [101]": 5.5, "along b": 20}, "electron_density_of_states_mass_mₑ": 7.5, "effective_density_of_conduction_states_at_300_K_per_cm3": 5.1e+20, "conduction_bottom_at": "near k = (1, 0.25, −0.5)", "distance_to_the_next_conduction_band_eV": 0.05, "hole_mass_mₑ": 4.2, "hole_masses_by_direction_mₑ": {"at 7° from the normal to the bc plane": 2.0, "at 7° from c": 6.7, "along b": 12}, "hole_density_of_states_mass_mₑ": 5.8, "effective_density_of_valence_states_at_300_K_per_cm3": 3.5e+20, "valence_top_at": "Γ", "distance_to_the_next_valence_band_eV": 0.25}, "structure": {"cell": {"a": 11.054, "b": 8.194, "c": 6.638, "beta": 118.85}, "sites": [["Li", "4b", 0, 0.2218, 0], ["Sc", "2a", 0.1974, 0, 0.7672], ["Br", "2a", 0.0996, 0, 0.3272], ["Br", "2a", 0.444, 0, 0.7992], ["Br", "2a", 0.9394, 0, 0.6924], ["Br", "4b", 0.2605, 0.2536, 0.0164]], "relaxed_in": "r²SCAN+rVV10", "starting_structure": "a calculated one from the Alexandria database"}, "ground_state": {"method": "r²SCAN+rVV10", "program": "dft", "energy_above_hull_meV_per_atom": 115, "magnetic_order": "none"}, "notes_on_the_results": {"notes": ["HSE06 puts the conduction bottom at zone-boundary point k = (1, 0, −0.5), so the electrons' masses may differ from these."], "on_the_method": {"known_error": "We have no test on bands as narrow as its electrons' and holes', whose masses depend strongly on the functional, and whose real carriers often hop as small polarons."}}, "run_times": {"this_property": ["r²SCAN+rVV10 single point with band energies, 5 runs (8 atoms, 36 k-points): from 6 s (bands at 135 k-points) to 17 s (bands at 320 k-points) on 16 vCPUs, summing to 64 s.", "r²SCAN+rVV10 single point with band energies (8 atoms, 36 k-points, bands at 1 k-point): 7 s on 4 vCPUs (Intel Xeon).", "BoltzTraP2, band interpolation and Boltzmann transport (8 atoms, 7 bands, 452 irreducible k-points): 6 s on 4 vCPUs (AMD EPYC).", "Together these used 18 vCPU-minutes."]}}